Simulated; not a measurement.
{"formula": "Ir5Sn7", "space_group": "I4mm", "property": "phonon spectrum", "method": {"name": "harmonic phonons by finite displacements in r²SCAN", "program": "The DFT code for the forces and phonopy 4.13 for the interpolation, with our own scripts for the force constants and sums", "known_error": "In our tests on crystals that r²SCAN makes metals without moments, the entropy at 298 K was typically 2% from the measured one and at worst 13% too low (13 crystals), the highest optical frequency at Γ, without any longitudinal shift, typically 4% and at worst 14% (14), and the zone's boundary wasn't tested."}, "notes": ["The force constants are from frozen waves at 4 distinct wavevectors, on a superlattice that is at least 13 Å across.", "The electrons are smeared by 0.15 eV, which weakens any anomaly that comes from the Fermi surface.", "The sums over the modes are given whether or not the crystal survives to each temperature, and leave out anharmonicity, thermal expansion and the electrons' part.", "The k-points can move a metal's low modes far: in our tests a denser mesh raised one by half in one metal, and made a large imaginary one real in another.", "An instability that the Fermi surface causes between the calculated wavevectors could be missed, as could a weak one to a uniform strain.", "The Debye temperature is that of a Debye spectrum with the same mean frequency, and can lie far from the usual one, which rests on the sound waves.", "The dispersion's lines are in the reciprocal axes of the conventional cell, and run from Γ up to the wave that doubles the primitive cell. A point with * is interpolated, which is least sure for the lowest branches, and can make a real mode imaginary.", "Wavevectors q are in the reciprocal axes of the conventional cell. After ≡ comes the shortest equivalent one.", "The values leave out spin–orbit coupling."], "values": {"has_imaginary_modes": false, "highest_frequency_cm-1": 228, "optical_frequencies_at_gamma_cm-1": [45, 76, 87, 87, 91, 91, 94, 106, 106, 108, 109, 115, 124, 126, 127, 127, 129, 134, 134, 140, 146, 146, 149, 162, 162, 184, 198, 201, 206, 206, 215, 225, 225], "frequencies_at_zone_boundary_cm-1": {"q = (1/2, 1/2, 0)": [44, 50, 52, 57, 77, 77, 87, 88, 91, 95, 98, 105, 109, 114, 115, 115, 119, 123, 125, 128, 130, 131, 141, 143, 149, 149, 155, 169, 186, 188, 201, 207, 210, 222, 224, 224], "q = (1/2, 0, 1/2)": [45, 63, 67, 74, 76, 78, 85, 86, 91, 93, 101, 104, 109, 111, 112, 114, 118, 124, 125, 128, 136, 136, 139, 144, 147, 162, 163, 166, 169, 197, 198, 202, 208, 215, 224, 228], "q = (0, 0, 1) ≡ (1, 0, 0)": [61, 66, 66, 71, 71, 81, 83, 83, 89, 92, 92, 100, 107, 107, 119, 120, 122, 122, 125, 129, 133, 136, 137, 137, 149, 158, 158, 163, 187, 196, 196, 206, 210, 222, 222, 224]}, "dispersion_cm-1": {"(ζ, 0, 0)": {"ζ = 0": [0, 0, 0, 45, 76, 87, 87, 91, 91, 94, 106, 106, 108, 109, 115, 124, 126, 127, 127, 129, 134, 134, 140, 146, 146, 149, 162, 162, 184, 198, 201, 206, 206, 215, 225, 225], "ζ = 1/2*": [38, 50, 62, 72, 74, 78, 82, 82, 94, 95, 97, 100, 106, 110, 110, 114, 120, 121, 125, 126, 136, 138, 143, 145, 148, 149, 161, 163, 186, 197, 201, 205, 205, 219, 224, 227], "ζ = 1": [61, 66, 66, 71, 71, 81, 83, 83, 89, 92, 92, 100, 107, 107, 119, 120, 122, 122, 125, 129, 133, 136, 137, 137, 149, 158, 158, 163, 187, 196, 196, 206, 210, 222, 222, 224]}, "(ζ, ζ, 0)": {"ζ = 0": [0, 0, 0, 45, 76, 87, 87, 91, 91, 94, 106, 106, 108, 109, 115, 124, 126, 127, 127, 129, 134, 134, 140, 146, 146, 149, 162, 162, 184, 198, 201, 206, 206, 215, 225, 225], "ζ = 1/4*": [26, 27, 54, 62, 70, 79, 81, 91, 92, 98, 100, 107, 108, 108, 114, 117, 118, 124, 125, 132, 133, 136, 142, 145, 147, 148, 158, 165, 185, 195, 203, 205, 207, 218, 225, 226], "ζ = 1/2": [44, 50, 52, 57, 77, 77, 87, 88, 91, 95, 98, 105, 109, 114, 115, 115, 119, 123, 125, 128, 130, 131, 141, 143, 149, 149, 155, 169, 186, 188, 201, 207, 210, 222, 224, 224]}, "(0, 0, ζ)": {"ζ = 0": [0, 0, 0, 45, 76, 87, 87, 91, 91, 94, 106, 106, 108, 109, 115, 124, 126, 127, 127, 129, 134, 134, 140, 146, 146, 149, 162, 162, 184, 198, 201, 206, 206, 215, 225, 225], "ζ = 1/2*": [46, 46, 60, 78, 78, 86, 88, 88, 88, 97, 102, 102, 102, 115, 115, 117, 118, 127, 129, 129, 129, 140, 141, 141, 145, 159, 159, 166, 169, 199, 199, 202, 206, 218, 223, 223], "ζ = 1": [61, 66, 66, 71, 71, 81, 83, 83, 89, 92, 92, 100, 107, 107, 119, 120, 122, 122, 125, 129, 133, 136, 137, 137, 149, 158, 158, 163, 187, 196, 196, 206, 210, 222, 222, 224]}}, "density_of_states": {"bin_width_cm-1": 20, "percent_of_modes": [0, 1, 5, 9, 14, 16, 16, 12, 5, 5, 10, 6]}, "mean_frequency_cm-1": 131, "mean_frequency_by_element_cm-1": {"Ir": 115, "Sn": 142}, "debye_temperature_of_the_mean_frequency_K": 251, "widest_gap_cm-1": 0, "zero_point_energy_meV_per_atom": 24.4, "vibrational_free_energy_meV_per_atom": {"50 K": 24, "100 K": 18, "200 K": -5, "298 K": -40, "600 K": -192, "1000 K": -452}, "vibrational_entropy_J_per_K_mol_atoms": {"50 K": 4.9, "100 K": 14.9, "200 K": 29.5, "298 K": 38.9, "600 K": 56.0, "1000 K": 68.6}, "isochoric_heat_capacity_J_per_K_mol_atoms": {"50 K": 9.8, "100 K": 18.5, "200 K": 23.0, "298 K": 24.0, "600 K": 24.7, "1000 K": 24.9}, "isochoric_specific_heat_at_298_K_J_per_g_K": 0.161, "mean_on_site_force_constant_N_per_m": {"Ir": 172, "Sn": 160}, "rms_displacement_along_one_axis_at_298_K_Å": {"Ir": 0.071, "Sn": 0.074}, "rms_displacement_along_one_axis_at_0_K_Å": {"Ir": 0.03, "Sn": 0.034}, "rms_displacement_by_axis_at_298_K_Å": {"Ir": {"c": 0.071, "perpendicular to c": 0.071}, "Sn": {"c": 0.077, "perpendicular to c": 0.072}}}, "structure": {"cell": {"a": 8.577, "c": 6.503}, "sites": [["Ir", "2a", 0, 0, 0], ["Ir", "8d", 0.2448, 0, 0.3243], ["Sn", "2a", 0, 0, 0.5998], ["Sn", "4b", 0, 0.5, 0.085], ["Sn", "8c", 0.2149, 0.2149, 0.9937]], "relaxed_in": "r²SCAN", "starting_structure": "a calculated one from the Materials Project"}, "ground_state": {"method": "r²SCAN", "program": "dft", "energy_above_hull_meV_per_atom": 3, "magnetic_order": "none"}, "notes_on_the_results": {"notes": ["The zone's boundary is listed only where a wave doubles the cell. The softest mode there has 68% of its kinetic energy on Ir and 32% on Sn, and moves the atoms mostly perpendicular to c.", "The spectrum has no gap wider than 6 cm⁻¹."]}, "run_times": {"this_property": ["r²SCAN single point (12 atoms, 256 k-points): 35 s on 4 vCPUs (AMD EPYC).", "r²SCAN single point, 54 runs: from 24 s (12 atoms, 256 k-points) to 2.7 min (24 atoms, 128 k-points) on 16 vCPUs (AMD EPYC), summing to 55 min.", "phonopy, phonon spectrum and thermal properties from given force constants (12 atoms): 2 s on 4 vCPUs (AMD EPYC).", "phonopy, phonon density of states from given force constants (12 atoms): 1 s on 4 vCPUs (AMD EPYC).", "phonopy, phonon dispersion from given force constants (12 atoms): 2 s on 4 vCPUs (AMD EPYC).", "Together these used 15 vCPU-hours."]}}